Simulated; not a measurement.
{"material": "Hf0.75Zr0.25O2 with Al on 12.5% of the cation sites and compensating vacancies on 3.12% of the O sites, stress-free", "series": ["Fluorite oxides with 4 Al on cation sites and 2 anion vacancies, in a cell of 32 formula units, stress-free: the host changes", "Hf0.75Zr0.25O2 with 2n Al on cation sites and n anion vacancies, in a cell of 32 formula units, stress-free: the number n changes", "Hf0.75Zr0.25O2 with 4 X on cation sites and 2 anion vacancies, in a cell of 32 formula units, stress-free: the element X changes"], "method": "Plane-wave PAW DFT in our DFT code, with static nuclei, in a neutral periodic cell of 32 formula units, Hf21Zr7Al4O62. Structures were searched with the learned potential PET-MAD, which also proposed the steps, and relaxed on r²SCAN+rVV10's forces at the k-point (¼, ¼, ¼). Values in r²SCAN, PBEsol and LDA are each relaxed again in that functional, on its own lattice, and HSE06's are single points on the r²SCAN+rVV10 structures. Energies, gaps and charges are taken on four k-points that include Γ, after a search for lower electronic states, which also tries spin in the main method, and in the others if the gap is narrow. A gap is between the last filled and the first empty level there, a defect's included. The smooth cutoff is centred at 570 eV, or 510 eV in HSE06. The cell's edges are free and its angles held. The polar phase's long axis is a, its polar and spacer layers alternate along b, and its polar axis is c. Space groups are those of the pure oxides. The starting state was tested for a plateau by relaxing its atoms further, towards 0.001 eV/Å, and then its cell if they moved, and any fall of over 0.5 meV per formula unit was kept. The reversed states and any minimum on a route weren't tested so. The cations are in one fixed quasi-random arrangement. Coordinations are Hoppe's effective ones, with their weighted bond lengths. The dopants' and vacancies' sites aren't searched again in the reversed state, so it can differ in energy. Uniform reversal is a climbing elastic band on which the rows of anions along c are held in step, as is the ions' net shift along a and b. The atoms are otherwise free. A barrier is its top over the starting state. That top wasn't tested for a second unstable direction, so a lower way may lie beside it. The polarisation is half the charge that a reversal moves along c, by Berry phases. Those phases, and the images' and the reversed state's energies, are at (¼, ¼, ¼). The steepest slope is the field along c at which the band's own path would run downhill throughout. Nothing is relaxed in a field, so it only estimates the intrinsic coercive field. Real films switch by nuclei and moving walls, at lower fields.", "known_errors": ["The checks against measurements give mean differences, for r²SCAN+rVV10 unless another method is named. Our marks were set beforehand. A value's is in brackets, and changes between compositions or stresses have to be within 50% of their size, with 80% going the right way.", "The polarisation by the tetragonal route, against spontaneous ones inferred from Y-doped HfO2 films: 12% off on 3 values (mark 20%). This met our marks.", "That polarisation, against √3 times the remanent one of (111) HfO2 films with Ce, Y or Zr: 2.1 times as large on 5 values (mark 20%); the changes are 46% off; 2 of 2 go the right way. This missed our marks. A remanent value counts only the part of a film that is polar and switches.", "The steepest slope of a uniform reversal's energy against its polarisation, on the route where it's least, against the coercive fields along c of (111) HfO2 films with Ce, Y or Zr: 7.7 times as large on 5 values (mark 50%). This missed our marks. Films switch by nuclei and moving walls.", "Barriers have no measured values. Other dopants weren't checked, nor the effects of vacancies or strain.", "VASP's r²SCAN+rVV10 differs by 4% on 22 barriers (of 74 meV per formula unit on average).", "In undoped crystals, on 24 barriers (of 106 meV per formula unit on average), the differences from the RPA are 5% for r²SCAN+rVV10, 7% for r²SCAN, 5% for PBEsol, 9% for LDA and 12% for HSE06.", "The free path is searched twice, the second time harder, and the lower sound one is kept. ", "Our DFT code warns that the Berry phases' mesh is coarse, but 2×2×4 k-points changed 15 polarisations by 0.3% at most.", "Another quasi-random arrangement of the dopants changed 48 uniform barriers by 11% on average, and 37 meV per formula unit at most."], "starting_state": {"r²SCAN+rVV10": {"a_b_c_A": [5.259, 4.982, 5.038], "volume_per_cation_site_A3": 33.0, "by_element": {"Al": {"coordination": 5.0, "bond_A": 1.886, "bader_charge_e": 2.59}, "Hf": {"coordination": 6.2, "bond_A": 2.108, "bader_charge_e": 2.72}, "Zr": {"coordination": 6.5, "bond_A": 2.14, "bader_charge_e": 2.69}, "O": {"coordination": 3.1, "bond_A": 2.08, "bader_charge_e": -1.39}}, "mean_anion_shifts_from_fluorite_A": {"tetragonal_along_a": 0.379, "polar_along_c": 0.194, "antipolar_along_c": 0.274}}, "gap_eV": {"r²SCAN+rVV10": 4.32, "HSE06": 5.46}}, "uniform_reversal": {"by the tetragonal structure": {"motion": "The threefold oxygens go back through their fluorite sites, and the same layers end polar.", "no_band_to_a_reversed_state": "In r²SCAN+rVV10 the reversed state relaxed to a structure nearer to the tetragonal phase. It ended 0.37 Å rms from the pure tetragonal phase, with 2 atoms over 0.7 Å from its sites, and 17% of the way to the antipolar phase.", "r²SCAN+rVV10": {"tetragonal_minimum": "a distorted one, in which only 38% of the Hf and Zr that could have eight bonds keep them", "anions'_mean_travel_against_the_cations_A": 0.261, "effective_charge_of_an_anion_over_that_travel_e": -1.91, "images": {"charge_switched_uC_per_cm2": [0.0, 7.5, 12.6, 17.0, 33.0, 43.5, 47.0], "energy_meV_per_formula_unit": [0.0, 6.4, 11.1, 13.5, -1.9, -22.0, -30.3], "largest_force_left_eV_per_A": 0.07}}, "top": {"r²SCAN+rVV10": {"a_b_c_A": [5.223, 5.003, 5.044], "volume_per_cation_site_A3": 32.96, "by_element": {"Al": {"coordination": 4.8, "bond_A": 1.872, "bader_charge_e": 2.59}, "Hf": {"coordination": 6.1, "bond_A": 2.104, "bader_charge_e": 2.72}, "Zr": {"coordination": 6.3, "bond_A": 2.136, "bader_charge_e": 2.69}, "O": {"coordination": 3.0, "bond_A": 2.072, "bader_charge_e": -1.39}}, "mean_anion_shifts_from_fluorite_A": {"tetragonal_along_a": 0.333, "polar_along_c": 0.098, "antipolar_along_c": 0.172}}, "gap_eV": {"r²SCAN+rVV10": 4.34, "HSE06": 5.48}}}, "with the layers changing roles": {"motion": "The spacer layers turn polar as the polar ones turn into spacers. Halfway is the Pbcn structure, or the tetragonal one where the antipolar shift vanishes.", "no_band_to_a_reversed_state": "In r²SCAN+rVV10 the reversed state distorted past our own limits for counting it as that phase, or changed its variant. It ended 0.36 Å rms from the pure polar phase, with 2 atoms over 0.7 Å from its sites, and 49% of the way to the tetragonal phase."}, "across the cation planes": {"motion": "The threefold oxygens go on through a plane of cations, by the Pbcm structure. That moves charge the opposite way to the other two routes.", "no_band_to_a_reversed_state": "In r²SCAN+rVV10 the reversed state distorted past our own limits for counting it as that phase, or changed its variant. It ended 0.35 Å rms from the pure polar phase, with 7 atoms over 0.7 Å from its sites, and 43% of the way to the tetragonal phase."}}, "run_times": ["tighter r²SCAN+rVV10 relaxations of the phases in our DFT code, 12 runs (94 atoms): 60 to 148 s each on 8 vCPUs (AMD EPYC 9755, Intel Xeon Platinum 8124M).", "one route's r²SCAN+rVV10 relaxations and elastic bands in our DFT code, with starts and steps from PET-MAD, 3 runs (94 atoms): 241 to 1,015 s each on 8 vCPUs (AMD EPYC 9755).", "r²SCAN+rVV10 single points in our DFT code, with a search for lower electronic states and Bader charges (94 atoms): 1,143 s on 8 vCPUs (AMD EPYC 9755).", "the phases, bands and saddle relaxed again in r²SCAN, in our DFT code, with steps from PET-MAD (94 atoms): 227 s on 8 vCPUs (AMD EPYC 9755).", "tighter r²SCAN relaxations of the phases in our DFT code (94 atoms): 332 s on 8 vCPUs (AMD EPYC 9755).", "r²SCAN single points in our DFT code, with a search for lower electronic states (94 atoms): 383 s on 8 vCPUs (AMD EPYC 9755).", "the phases, bands and saddle relaxed again in PBEsol, in our DFT code, with steps from PET-MAD (94 atoms): 162 s on 8 vCPUs (AMD EPYC 9755).", "tighter PBEsol relaxations of the phases in our DFT code (94 atoms): 227 s on 8 vCPUs (AMD EPYC 9755).", "PBEsol single points in our DFT code, with a search for lower electronic states (94 atoms): 113 s on 8 vCPUs (AMD EPYC 9755).", "the phases, bands and saddle relaxed again in LDA, in our DFT code, with steps from PET-MAD (94 atoms): 235 s on 8 vCPUs (AMD EPYC 9755).", "tighter LDA relaxations of the phases in our DFT code (94 atoms): 147 s on 8 vCPUs (AMD EPYC 9755).", "LDA single points in our DFT code, with a search for lower electronic states (94 atoms): 112 s on 8 vCPUs (AMD EPYC 9755).", "HSE06 single points in our DFT code, with a search for lower electronic states (94 atoms): 45 s on one H100.", "r²SCAN+rVV10 single points in our DFT code, with a search for lower electronic states and Berry phases (94 atoms): 448 s on 8 vCPUs (AMD EPYC 9755).", "r²SCAN+rVV10 single points in our DFT code, with a search for lower electronic states, 2 runs (94 atoms): 258 to 282 s each on 8 vCPUs (AMD EPYC 9755)."]}